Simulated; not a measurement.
{"material": "amorphous Ge₃₂As₁₃Se₅₅", "nominal_atomic_percent": {"As": 13.0, "Ge": 32.0, "Se": 55.0}, "how_its_cells_were_made": "A learned potential (a NEP) cooled 6 melts of about 100 atoms (starting temperature 1200 K) at 0.7 K/ps, under 0.3 GPa, and another, PET-MAD, annealed them. VASP, in r²SCAN+rVV10 without spin, then relaxed each glass's atoms and volume at 0 K. The melts were cooled under a load, which was chosen to bring six trial glasses near their measured densities. So fast a quench leaves more disorder than a real glass has, and the composition may really crystallise or unmix.", "cell": "Number 2 of 6. One cell's values scatter about the glass's.", "atoms_in_the_cell": {"As": 14, "Ge": 32, "Se": 56}, "structure": {"method": "A learned potential's quench, last relaxed in r²SCAN+rVV10 by our DFT code.", "cubic_cell_side_angstrom": 14.282, "positions_angstrom": {"As": [[12.95, 9.88, 2.32], [14.24, 8.19, 3.73], [0.37, 4.08, 10.11], [10.21, 11.44, 0.1], [5.11, 10.81, 11.36], [4.05, 5.56, 7.38], [10.82, 9.74, 3.57], [13.94, 7.81, 9.71], [6.87, 5.22, 11.16], [3.0, 6.79, 5.41], [1.35, 0.79, 2.11], [8.99, 10.46, 2.05], [3.47, 3.1, 11.3], [1.53, 9.38, 9.51]], "Ge": [[0.56, 12.73, 1.69], [12.31, 6.75, 4.23], [2.0, 6.15, 12.95], [11.58, 0.34, 6.93], [9.42, 12.64, 8.89], [8.31, 8.7, 12.66], [11.65, 3.11, 4.55], [8.94, 1.53, 4.39], [2.63, 9.08, 11.93], [6.28, 5.3, 6.4], [8.51, 2.14, 0.89], [9.27, 5.56, 14.17], [7.62, 12.5, 4.76], [4.02, 12.14, 0.26], [6.94, 10.72, 13.03], [4.81, 6.67, 3.76], [6.51, 12.05, 9.81], [11.69, 0.55, 10.83], [3.16, 3.52, 6.25], [5.62, 3.98, 9.3], [3.64, 5.23, 0.32], [13.07, 8.45, 7.46], [4.44, 11.85, 6.44], [2.37, 0.57, 5.78], [10.7, 5.59, 11.28], [13.21, 0.56, 13.51], [6.59, 9.04, 5.88], [4.27, 1.72, 0.31], [5.16, 4.41, 12.77], [10.82, 3.74, 7.97], [7.53, 7.75, 10.45], [12.91, 11.84, 9.08]], "Se": [[8.4, 10.59, 5.91], [1.92, 2.0, 7.65], [8.42, 12.57, 13.26], [2.25, 11.07, 1.43], [10.91, 1.08, 13.02], [11.26, 12.45, 10.77], [4.56, 14.06, 1.61], [2.67, 1.45, 12.88], [9.0, 4.36, 1.83], [10.54, 9.48, 13.08], [7.28, 3.53, 7.62], [9.78, 6.97, 9.65], [12.12, 3.96, 10.22], [0.82, 5.94, 8.73], [9.46, 3.75, 5.22], [13.51, 11.9, 3.47], [14.02, 0.87, 11.25], [5.13, 1.8, 10.19], [0.44, 9.12, 5.87], [8.22, 10.47, 9.41], [3.52, 3.4, 1.83], [11.69, 6.71, 6.54], [6.18, 4.74, 4.1], [11.48, 6.14, 13.43], [8.89, 4.12, 12.12], [4.32, 1.73, 5.07], [0.83, 8.1, 13.41], [6.17, 8.62, 3.62], [12.79, 2.71, 6.65], [3.92, 12.71, 12.23], [0.36, 4.48, 12.45], [5.47, 13.25, 8.0], [0.46, 1.0, 4.35], [2.18, 12.48, 6.04], [13.77, 12.59, 13.86], [7.18, 1.53, 2.88], [7.63, 7.21, 6.96], [13.65, 13.81, 8.01], [7.82, 13.97, 10.25], [0.26, 11.1, 10.6], [5.64, 10.5, 0.72], [11.09, 1.08, 3.45], [12.84, 4.63, 3.22], [8.82, 12.75, 2.74], [11.61, 10.36, 7.76], [5.33, 12.29, 4.29], [1.83, 4.8, 4.73], [7.67, 7.24, 0.2], [13.77, 1.95, 1.06], [6.32, 2.38, 13.58], [10.41, 7.43, 2.99], [8.13, 0.14, 6.13], [4.62, 9.58, 7.13], [3.92, 7.16, 1.61], [10.31, 1.37, 9.02], [3.57, 6.78, 11.3]]}}, "density": {"method": "The volume that VASP's r²SCAN+rVV10 gave after the learned potential's quench.", "known_error": "It was about 4% under the measured density in 32 chalcogenide glasses and films.", "g_per_cm3": 4.44}, "thermal_conductivity": {"method": "Calculated by the harmonic theory of Allen and Feldman, in r²SCAN+rVV10 without spin, by our plane-wave PAW DFT code. That relaxed the cell's atoms again at its volume, to 0.003 eV/Å, and found its force constants by perturbation theory, at 300 eV and Γ. They were interpolated to 4×4×4 wavevectors, with the long-ranged forces of the Born charges. A mode's diffusivity sums its couplings to the others by the heat flux, and we gave that sum's delta function a Gaussian's standard deviation of 0.41 meV, which is four spacings of the lower half of the modes. The modes have Bose–Einstein statistics, and the structure is frozen at every temperature. Anharmonicity, the long free paths of sound waves, any electrons' heat and a film's interfaces are left out.", "known_error": "It usually reads low, and it failed its check on changes. For about 35 chalcogenide glasses and films at room temperature, it gave a median of about 0.75 of the measured value, and 0.6 to 1.15 for eight in ten. Most bulk selenides read about 0.7, as did Ge₂Sb₂Te₅, the best-measured film, while one laboratory's films and two Te-rich glasses mostly read high. It followed the changes among bulk Ge–Ga–Se glasses, but among like tellurides it did worse than assuming none. Other temperatures are unchecked, and many such glasses soften or crystallise below 600 K.", "at_300_k_w_per_m_k": 0.165, "along_x_y_and_z_at_300_k_w_per_m_k": [0.141, 0.187, 0.166], "by_temperature_w_per_m_k": {"100 K": 0.145, "150 K": 0.156, "200 K": 0.161, "250 K": 0.163, "300 K": 0.165, "400 K": 0.166, "500 K": 0.167, "600 K": 0.167}}, "dielectric_response": {"method": "Perturbation theory in r²SCAN+rVV10 by our DFT code, on one shifted k-point, with the ions' part from the harmonic modes at Γ. One soft mode can dominate that part in a cell.", "known_error": "These weren't checked against measurements, and defect levels in a quenched cell's gap can inflate them. In 99 chalcogenide cells the electronic constant was a median 6% above that of a method in VASP, and the static one 9%.", "electronic_dielectric_constant": 8.21, "static_dielectric_constant": 12.0, "mean_born_charges_e": {"As": 0.57, "Ge": 2.21, "Se": -1.4}}, "run_times": ["r²SCAN+rVV10 relaxation, perturbation theory with a field and Allen–Feldman sums in our DFT code (102 atoms): 1,176 s on 16 vCPUs (AMD EPYC)."]}